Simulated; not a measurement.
{"formula": "Li3Mn2TaS6", "space_group": "C2/m", "property": "Bader charges", "method": {"name": "r²SCAN, with Bader's analysis of the density", "program": "our DFT code", "known_error": "In our tests on over 100 crystals, our DFT code's and VASP's mean charges of an element differed by 0.01 e in the median, and by about 0.3 e at most, in perchlorates, where our DFT code's match a calculation with all the electrons."}, "notes": ["A Bader charge is not an oxidation state: in a salt it's usually smaller, and in an alloy it also counts how the atoms share the space.", "Our own script averages the atoms' charges, and gives any maximum of the density on a bond between two like atoms of a non-metal or metalloid to those atoms.", "The values leave out spin–orbit coupling.", "The remaining notes are on the crystal's structure and ground state.", "r²SCAN can choose the wrong magnetic order, or give one to a crystal that really has none."], "caution": "The crystal's structure or ground state is in some doubt; see the notes after the results.", "values": {"mean_charges_e": {"Li": 0.9, "Mn": 1.29, "Ta": 2.28, "S": -1.26}, "mean_basin_volumes_Å3": {"Li": 3.7, "Mn": 11.1, "Ta": 11.8, "S": 26.8}}, "structure": {"cell": {"a": 6.282, "b": 10.882, "c": 6.369, "beta": 109.25}, "sites": [["Li", "2a", 0, 0, 0], ["Li", "4g", 0, 0.3361, 0], ["Mn", "4h", 0, 0.1673, 0.5], ["Ta", "2d", 0, 0.5, 0.5], ["S", "4i", 0.2571, 0, 0.7338], ["S", "8j", 0.2388, 0.3397, 0.7371]], "relaxed_in": "r²SCAN", "starting_structure": "a calculated one from the Alexandria database"}, "ground_state": {"method": "r²SCAN", "program": "our DFT code", "energy_above_hull_meV_per_atom": 26, "magnetic_order": "antiferromagnetic"}, "notes_on_the_results": {"notes": ["The remaining notes are on the crystal's structure and ground state.", "Without a U, the gap in r²SCAN of a compound with moments on an open d shell can be several times too narrow."]}, "run_times": {"this_property": ["Our DFT code, r²SCAN single point with Bader charges (12 atoms, 192 k-points, spin-polarised): 33 s on 16 vCPUs (Intel Xeon)."]}}